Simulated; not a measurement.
{"defect": "a vacancy of O", "place": "4.5 Å from the electrode's outer plane at interface 1, in the monoclinic HfO₂", "stack": "monoclinic HfO₂(010) between Mo(110) electrodes with 5.6 more O per nm²", "series": ["A vacancy of O (3-fold in the interior), in a stack of monoclinic HfO₂(010) between Mo(110) electrodes with 5.6 more O per nm², by its depth"], "model": "The clean cell has 255 atoms and an area of 107 Å², with sides of 10.6 and 10.2 Å. It repeats the electrode and the oxide with no vacuum, so it's a shorted capacitor with two interfaces, whose outer planes of metal are 21.5 Å apart. The electrode is 5 atomic planes of bcc Mo(110). It's strained by +2.5% and −1.0% in the plane, to fit the oxide, which has r²SCAN's lattice. The oxide has 6 O atoms beyond its formula for each interface. From interface 1 to 2, its planes of 8 cations have 14, 16, 16, 16, 16, 16, 16 and 14 O atoms before, between and after them. The learned potential PET-MAD annealed its faces from 2200 K, with springs that kept the electrode whole and the layers from mixing. r²SCAN took the lowest of 3 such stacks, tried 14 local disturbances on it (none of the last round lowered it by over 0.06 eV), and relaxed its atoms and period. It is one model, and a real interface has many structures.", "method": "Plane-wave PAW DFT, with waves that fade out about a cutoff of 510 eV and end at 561, a shifted 2×2×1 k-mesh and 0.2 eV of Gaussian smearing, extrapolated to none. The meta-GGA r²SCAN and the screened hybrid HSE06 each relaxed all the atoms, and the meta-GGA LAK is a single point on r²SCAN's structures. Each functional's last run had a search for lower electronic states, and a free spin unless a note says otherwise. A hybrid gives the oxide the widest gap of these, and is the least suited to the metal. The learned potential PET-MAD relaxed 9 starts at this site. r²SCAN relaxed 1 of the resulting forms and the unrelaxed site, and then the lowest with its ions moved as for a higher and a lower charge. HSE06 began from r²SCAN's lowest, from any near rival of another charge, from the unrelaxed site, and with those moves if a level lay near the Fermi level. Before r²SCAN's lowest form was chosen, another learned potential relaxed 64 distortions of the best so far, and r²SCAN relaxed 1 of the new forms that it gave. The lattice is the clean stack's. Every formation energy includes r²SCAN's step to a 4×4×1 mesh, which is −0.04 eV. The oxide's band edges are its bulk's in the same functional, lined up by the potential at its inner atoms. The cell is neutral, so any charge on the defect comes from the electrodes, whose Fermi level sets it. Every value is for this cell's 9.4 × 10¹³ defects per cm², with no correction to a lone defect. Inside the oxide that density favours smaller charges, lowers a positive defect's levels and raises a negative one's. No value has vibrations or temperature.", "known_errors": "Against 10 measured barriers for electrons, in stacks with stoichiometric interfaces, HSE06 was 1.34 eV off on average (42% of their size), mostly too low. That failed our check, as it did no better between like cases than predicting no change. Against 8 measured barriers for electrons, in stacks with oxidised interfaces, HSE06 was 0.80 eV off on average (25% of their size), mostly too low. That failed our check, as it did no better between like cases than predicting no change. A defect's shift of the barrier had the measured sign in 9 of 9 cases in HSE06, as a median over sites, though 7 of those medians were under 0.1 eV. No formation energy or size of a shift was checked. Where this model's barriers differ from a real gate's, a defect inside the oxide can take another charge there, and its energy differs by about its charge times that. In r²SCAN, doubling the cell's area (at one k-point) lowered the formation energies of charged defects inside the oxide by 0.07 to 0.21 eV in HfO₂ (four cases, averaging 3.5% of their mean size) and by 0.4 to 0.5 eV in SiO₂ (three, 23%). It moved two in amorphous Al₂O₃ by −0.1 and +0.7 eV, the second of which had rebuilt the small cell's glass, and two at an interface by up to 0.06 eV. A harder search, from other random starts, agreed within 0.02 eV in 22 of 23 sampled cases, and lowered one O vacancy in a glass by 1.4 eV (23%). Both used only PET-MAD. Further starts from another learned potential lowered 5 of 50 cases by over 0.1 eV, by a median of 0.4 eV (19%) and up to 4.8, and the method says whether this case had those. No search annealed, so a lower form can still be missed, above all in a glass.", "notes": ["In HSE06 charge +1 is as low, within 0.01 eV.", "In r²SCAN charge +1 is only 0.04 eV higher."], "conventions": "A formation energy exchanges atoms with O₂ molecules. Edges and peaks count from the Fermi level, and the near atoms' places from the defect, with z rising through the oxide from interface 1 to 2. The barrier runs from the Fermi level to the oxide's conduction edge, and HSE06's is for its own relaxed stack. The bands' shift fades towards a far electrode because the two are shorted. A peak is one in the density of Kohn–Sham states on the oxide's atoms near the defect, between −5 and +2.8 eV, and isn't a charge transition level. An orbital of both spins that lay wholly on those atoms would count as two states. The defect's charge state counts from the clean site, and is inferred from the count of electrons, the spin and the electrode's gain of Bader electrons, where those agree. Other charge states are given if they were found within 0.7 eV in r²SCAN, or 0.35 in HSE06. The electrode's gain is a tenth to four fifths of the charge, since the oxide's polarisation offsets part of it, and its outer layer can take part. The energy of moving this site's O atom elsewhere is the vacancy's formation energy plus that of the O in its new place, in a separate cell with r²SCAN's structure, so the two don't interact. A negative scavenging energy means that the electrode's interior would take it. An O that is added at the interface often takes another's site and pushes that one along it or into the oxide, so its energy depends on this model's structure.", "the_site_in_the_clean_stack_in_r²SCAN": [{"atom": "O106", "bonds_angstrom": ["Hf 2.09", "Hf 2.09", "Hf 2.15"], "bader_charge": -1.35}], "formation_energy_eV": {"HSE06": 6.38, "LAK": 6.44, "r²SCAN": 6.59}, "inferred_charge_state": {"HSE06": "+2", "LAK": "+2", "r²SCAN": "+2"}, "other_charge_states_found_eV_higher": {"HSE06": {"+1": 0.0}, "LAK": {"+1": 0.13}, "r²SCAN": {"+1": 0.04}}, "scavenging_energies_eV": {"between the electrode's inner atoms": {"HSE06": 5.87, "LAK": 5.78, "r²SCAN": 5.74}}, "moving_its_O_to_the_nearer_interface_eV": {"HSE06": 2.7, "LAK": 2.63, "r²SCAN": 2.69}, "electron_barrier_of_the_clean_interface_eV": {"HSE06": 1.67, "LAK": 1.47, "r²SCAN": 1.32}, "agreement_of_the_functionals": {"formation_energy": "the same sign in all, with a spread of 0.21 eV, or 3% of its mean size"}, "relaxed_structure": {"HSE06": {"bonds_angstrom": {"Hf114": {"O124": 2.02, "O130": 2.03, "O102": 2.07, "O119": 2.1, "O120": 2.13, "O98": 2.21}, "Hf90": {"O246": 2.04, "O78": 2.05, "O245": 2.06, "O96": 2.11, "O94": 2.16, "O100": 2.56}, "Hf111": {"O95": 2.01, "O123": 2.03, "O119": 2.05, "O96": 2.05, "O101": 2.16, "O126": 2.24}}, "distances_across_the_vacancy_angstrom": {"Hf114–Hf111": {"now": 3.65, "clean": 3.3}, "Hf90–Hf111": {"now": 3.69, "clean": 3.38}, "Hf114–Hf90": {"now": 4.35, "clean": 4.03}}, "new_bonds_between_host_atoms_angstrom": {"Hf90–O245": 2.06}, "broken_bonds_angstrom": {"Mo62–O245": 3.44, "Mo73–O245": 3.04}, "largest_move_of_a_host_atom_angstrom": {"within 5 Å": 1.24, "beyond": 0.19}, "near_atoms_angstrom": {"O96": [-0.47, -2.0, -0.29], "Hf90": [0.7, -1.03, -1.76], "O94": [2.14, 0.05, -0.57], "O245": [-0.58, 0.55, -2.11], "Hf111": [-1.86, -1.06, 0.9], "Hf114": [0.12, 1.98, 1.33], "O119": [-1.48, 0.73, 1.84], "O95": [-2.78, 0.11, -0.45], "O130": [1.04, 0.71, 2.61], "O98": [-1.21, 2.66, -0.31], "O126": [-0.35, -1.87, 2.35], "O102": [1.43, 2.68, -0.12], "O100": [2.2, -2.49, -0.29], "Hf87": [-2.42, 1.62, -1.81], "Hf112": [0.91, -3.26, 1.18], "Hf86": [2.9, 1.67, -1.56], "Hf110": [3.5, -1.01, 0.73], "O246": [-0.33, -2.37, -2.9], "O101": [-3.15, -2.42, -0.17], "O78": [2.28, -1.81, -2.82], "O124": [-1.11, 3.2, 2.37], "O120": [1.52, 3.21, 2.35], "O123": [-3.01, -1.93, 2.33]}}, "r²SCAN": {"bonds_angstrom": {"Hf114": {"O124": 2.03, "O130": 2.03, "O102": 2.07, "O119": 2.1, "O120": 2.13, "O98": 2.2}, "Hf90": {"O246": 2.04, "O245": 2.06, "O78": 2.06, "O96": 2.11, "O94": 2.15, "O100": 2.51}, "Hf111": {"O95": 2.01, "O123": 2.02, "O119": 2.05, "O96": 2.06, "O101": 2.17, "O126": 2.23}}, "distances_across_the_vacancy_angstrom": {"Hf114–Hf111": {"now": 3.65, "clean": 3.3}, "Hf90–Hf111": {"now": 3.67, "clean": 3.37}, "Hf114–Hf90": {"now": 4.34, "clean": 4.03}}, "new_bonds_between_host_atoms_angstrom": {"Hf90–O245": 2.06}, "broken_bonds_angstrom": {"Mo62–O245": 3.45, "Mo73–O245": 3.04}, "largest_move_of_a_host_atom_angstrom": {"within 5 Å": 1.25, "beyond": 0.18}}}, "other_minima_without_the_electronic_search": {"HSE06": [{"eV_higher": 0.15, "spin_in_the_oxide_muB": 0.9}, {"eV_higher": 0.22}], "r²SCAN": [{"eV_higher": 0.04, "spin_in_the_oxide_muB": 0.9}, {"eV_higher": 0.29}]}, "electrons": {"HSE06": {"oxide_edges_nearest_the_defect_in_the_clean_stack_eV": {"valence": -4.03, "conduction": 1.65}, "those_edges_as_the_layer_of_defects_shifts_them_eV": {"valence": -4.24, "conduction": 1.45}, "peaks_that_it_adds_in_that_gap": [{"eV": 1.19, "state": "empty", "states_on_the_near_atoms": 1.4, "mostly_on": ["Hf114", "Hf111", "O119"]}], "bader_electrons_gained_by_the_electrode": 0.95, "bader_charges": {"Hf114": 2.72, "Hf90": 2.62, "Hf111": 2.74}, "their_changes_from_the_clean_stack": {"Hf114": -0.05, "Hf90": -0.05, "Hf111": -0.03}, "spin_on_the_near_atoms_muB": 0.0, "shift_of_the_oxide's_bands_eV_by_distance_from_that_interface": {"5 Å": -0.23, "9 Å": -0.27, "12 Å": -0.21, "15 Å": -0.13, "17 Å": -0.06}}, "LAK": {"oxide_edges_nearest_the_defect_in_the_clean_stack_eV": {"valence": -3.35, "conduction": 1.45}, "those_edges_as_the_layer_of_defects_shifts_them_eV": {"valence": -3.58, "conduction": 1.23}, "peaks_that_it_adds_in_that_gap": [{"eV": 0.8, "state": "empty", "states_on_the_near_atoms": 1.4, "mostly_on": ["Hf114", "Hf111", "O119"]}], "bader_electrons_gained_by_the_electrode": 0.98, "bader_charges": {"Hf114": 2.72, "Hf90": 2.63, "Hf111": 2.74}, "their_changes_from_the_clean_stack": {"Hf114": -0.06, "Hf90": -0.04, "Hf111": -0.04}, "spin_on_the_near_atoms_muB": 0.0, "shift_of_the_oxide's_bands_eV_by_distance_from_that_interface": {"5 Å": -0.24, "9 Å": -0.29, "12 Å": -0.22, "15 Å": -0.15, "17 Å": -0.07}}, "r²SCAN": {"oxide_edges_nearest_the_defect_in_the_clean_stack_eV": {"valence": -3.28, "conduction": 1.3}, "those_edges_as_the_layer_of_defects_shifts_them_eV": {"valence": -3.49, "conduction": 1.09}, "peaks_that_it_adds_in_that_gap": [{"eV": 0.81, "state": "empty", "states_on_the_near_atoms": 1.3, "mostly_on": ["Hf114", "Hf111", "O119"]}], "bader_electrons_gained_by_the_electrode": 0.93, "bader_charges": {"Hf114": 2.67, "Hf90": 2.57, "Hf111": 2.69}, "their_changes_from_the_clean_stack": {"Hf114": -0.05, "Hf90": -0.05, "Hf111": -0.04}, "spin_on_the_near_atoms_muB": 0.0, "shift_of_the_oxide's_bands_eV_by_distance_from_that_interface": {"5 Å": -0.23, "9 Å": -0.28, "12 Å": -0.21, "15 Å": -0.14, "17 Å": -0.07}}}, "run_times": ["search of the defect's forms with the learned potential PET-MAD, 3 runs (254 to 256 atoms): 167 to 417 s each on 16 vCPUs (AMD EPYC, Intel Xeon).", "relaxation with r²SCAN, 16 runs (255 to 256 atoms): 154 to 708 s each on 16 vCPUs (AMD EPYC, Intel Xeon).", "single point with r²SCAN, 10 runs (254 to 256 atoms): 266 to 1,322 s each on 32 vCPUs (AMD EPYC).", "relaxation with r²SCAN, 5 runs (254 atoms): 460 to 973 s each on 32 vCPUs (AMD EPYC).", "relaxations with a learned potential, and not DFT, 3 runs (254 to 256 atoms): 11 to 14 s each on one shared H100.", "single point with HSE06 (255 atoms): 253 s on one H100.", "relaxation with HSE06, 5 runs (254 to 255 atoms): 40 to 118 s each on one H200.", "single point with HSE06, 6 runs (254 to 256 atoms): 215 to 344 s each on one H200.", "relaxation with HSE06 (254 atoms): 70 s on one H100.", "single point with LAK, 6 runs (254 to 256 atoms): 1,203 to 1,658 s each on 32 vCPUs (AMD EPYC, Intel Xeon).", "survey of an interstitial's places with the learned potential PET-MAD, 2 runs (256 atoms): 97 to 114 s each on 16 vCPUs (Intel Xeon).", "single point with PBEsol, 3 runs (255 to 256 atoms): 464 to 659 s each on 32 vCPUs (AMD EPYC)."]}